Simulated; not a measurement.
{"material": "amorphous SiO₂/largely crystalline HfO₂ with an oxide layer of 75% Pa and 25% Eu", "family": "dipole layers between amorphous silica and largely crystalline hafnia", "design": {"dopant": "Pa", "codopant": "Eu", "share": 25}, "added_cations_1e14_per_cm2": {"Eu": 1.81, "Pa": 5.44}, "method": "Learned potentials made this structure. NEP89 quenched the two films, and PET-MAD relaxed them, and then, with every mass set to 25 u, melted the middle of the stack at 5000 K, held it at 3200 K for 4.5 ps, cooled it to 1400 K in 9 ps and then to 100 K, and relaxed it. r²SCAN in VASP at 420 eV (PAW, Γ point, dipole correction) then relaxed it for up to 12 steps, towards 0.12 eV/Å. Atoms tagged 0 stayed where the potentials put them, and those tagged 2 moved as one body. A threshold shift is the vacuum step of a blank, which is the same stack with a layer of HfO₂, less this stack's. The learned potential is poor for open 4f shells, so it melted Y in place of Eu, and only the DFT relaxation tells the two apart. There Eu is trivalent, with its 4f electrons held in the core, so their levels are left out of the gap. Our DFT code has no PAW file of Eu, Gd or Yb with 4f in the core, so VASP calculated these cells. The undoped ones are our DFT code's.", "check_against_measurements": "This method missed its check: for six elements, differences between mean shifts were 0.32 V off, where 0.25 was allowed and predicting no change gives 0.44. That supports a large change's direction, and not its size. The other quantities are unchecked. No measured shift was compared for Eu. No measured shift was compared for Pa.", "limits": "There is no silicon channel, gate metal or fixed charge, and the layer was put at the interface by hand. The potentials have no explicit long-range electrostatics. PET-MAD's energies favour large dipoles more than r²SCAN's do, so it probably exaggerates differences between layers. The slab's free faces can set its gap. The melt's height is fixed by an assumed volume for each oxide, which the added thickness mostly repeats.", "note": "This is one small glass. Its step scatters from glass to glass by 0.6 to 1.2 V, depending on the layer, so only the mean of many is a prediction. A state's shares are of its weight inside VASP's PAW spheres, and another division would give other shares.", "zero_of_the_shifts": "The blank only adds HfO₂ to HfO₂, which should shift nothing, yet its vacuum step lies 0.26 ± 0.05 V from that of the stack with no layer, for an unknown cause. So the zero of these shifts is unsure by about that much, and those from the blank were mostly more negative than the measured ones.", "threshold_shift_of_all_cells_V": {"mean": -0.34, "standard_error": 0.055, "cells": 128, "mean_from_the_stack_with_no_layer": -0.075}, "r2SCAN": {"vacuum_step_hafnia_less_silica_eV": -2.133, "slab_gap_eV": 2.832, "highest_filled_state_shares": {"O": 0.95, "Si": 0.01, "Hf": 0.0, "Pa": 0.04, "Eu": 0.0}, "lowest_empty_state_shares": {"O": 0.01, "Si": 0.0, "Hf": 0.01, "Pa": 0.98, "Eu": 0.0}, "threshold_shift_V": 0.272, "largest_force_left_eV_per_angstrom": 0.1, "dopants": {"Eu": {"effective_coordination_number": 4.43, "oxygen_bond_angstrom": 2.285, "share_of_its_oxygens_on_Si": 0.44, "share_of_its_oxygens_on_Hf": 0.44}, "Pa": {"effective_coordination_number": 5.69, "oxygen_bond_angstrom": 2.192, "share_of_its_oxygens_on_Si": 0.33, "share_of_its_oxygens_on_Hf": 0.5}}, "Si_O_Si_bridges": 41, "oxygens_on_one_Si": 14, "O_O_bonds": 0}, "structure_from_the_learned_potentials": {"cell_angstrom": [10.5, 10.5, 30.0], "elements": "O O O O Si O Si O O O O O Si O O Si Si Si O Si Si O O O Si O Si O O Si O O O Si O O O O O Si Si O O Si O O O O O Si Si O O O O O O Si Si O Si O O O Si Si O O Si O O Si O Hf Hf O O O O O O O O O O O O Hf O O Hf Hf O O O Hf Hf O O Hf O Hf Hf O Hf Hf Hf Hf O O Hf O Hf O O O O O O O O O O Hf O O O O Hf Hf Hf Hf O O O O Hf O Hf O O Hf O O Pa O O Pa O O O O Pa Pa O Eu O O O O Eu O O Pa O O O Pa O O", "tags": "01001111001000010100011011110001001000001110110010001011111100011010110121211222221112211222122211121112112111222212111121112122211212222221211111111111111111111111111111", "positions_angstrom": [[7.958, 3.794, 7.858], [8.602, 0.368, 16.944], [5.118, 6.359, 5.558], [9.864, 5.05, 6.307], [2.854, 9.784, 9.78], [0.724, 2.935, 9.924], [3.503, 5.169, 10.694], [0.204, 4.139, 17.166], [9.252, 0.925, 8.009], [0.346, 1.408, 5.876], [3.659, 4.737, 12.252], [6.62, 9.999, 7.872], [1.799, 3.466, 8.82], [5.679, 4.941, 7.647], [5.818, 0.955, 5.699], [0.971, 6.443, 11.686], [1.825, 1.175, 6.554], [6.19, 6.843, 10.588], [1.164, 7.209, 6.765], [4.845, 2.131, 6.25], [5.746, 4.946, 6.014], [6.626, 3.277, 9.914], [5.661, 9.256, 14.044], [1.703, 10.051, 6.559], [0.818, 1.508, 10.69], [6.034, 8.436, 10.234], [10.374, 5.697, 17.452], [8.82, 9.124, 14.794], [5.318, 7.782, 7.888], [0.31, 5.913, 7.339], [3.46, 8.271, 6.213], [2.172, 6.136, 10.601], [8.858, 8.914, 9.038], [5.643, 9.071, 8.821], [2.838, 9.114, 11.259], [2.117, 8.838, 8.638], [7.311, 4.863, 5.549], [4.976, 3.59, 5.498], [1.847, 2.175, 7.842], [2.095, 8.552, 7.04], [9.142, 7.352, 9.627], [2.55, 3.937, 15.561], [7.518, 0.727, 9.985], [9.296, 1.217, 6.38], [0.579, 5.126, 12.522], [3.163, 3.941, 9.612], [4.357, 10.012, 9.139], [9.771, 6.56, 8.364], [7.714, 6.593, 9.991], [6.4, 3.652, 8.331], [5.002, 7.804, 6.288], [8.697, 2.614, 5.804], [10.204, 7.184, 10.878], [8.28, 0.032, 5.83], [6.007, 3.588, 14.133], [0.781, 1.896, 12.275], [4.893, 5.927, 10.157], [8.87, 0.061, 9.34], [4.412, 10.148, 14.547], [1.642, 7.455, 12.806], [6.719, 10.214, 6.235], [3.318, 1.574, 5.976], [5.481, 2.404, 7.76], [10.08, 0.434, 10.415], [6.1, 1.98, 13.638], [8.514, 4.124, 6.361], [2.121, 0.71, 10.088], [6.064, 8.851, 5.61], [7.208, 2.073, 10.901], [8.554, 2.228, 11.793], [1.253, 4.799, 8.071], [2.039, 9.023, 12.695], [6.269, 2.396, 22.679], [9.05, 9.323, 20.396], [7.734, 2.393, 24.071], [5.958, 6.298, 14.901], [7.756, 7.763, 20.279], [1.016, 5.896, 22.682], [1.016, 9.4, 22.678], [1.019, 2.399, 22.688], [8.992, 9.409, 22.481], [3.78, 7.65, 24.438], [5.186, 2.124, 18.823], [3.179, 6.849, 15.539], [6.02, 1.88, 12.013], [6.586, 4.141, 24.501], [3.743, 9.41, 22.482], [3.656, 9.369, 20.374], [8.4, 6.3, 13.875], [3.778, 4.148, 24.448], [5.156, 7.644, 22.972], [7.738, 5.893, 24.07], [7.319, 8.63, 17.511], [1.341, 7.648, 24.49], [8.994, 2.397, 22.489], [5.15, 0.646, 22.971], [7.374, 4.902, 14.926], [0.637, 9.817, 12.826], [10.177, 1.962, 18.645], [10.4, 0.649, 22.973], [1.01, 9.036, 16.259], [6.198, 7.795, 18.944], [3.789, 2.236, 20.32], [6.591, 7.644, 24.497], [4.074, 5.853, 20.061], [2.413, 4.018, 17.564], [7.739, 9.397, 24.067], [0.97, 6.073, 20.14], [10.238, 0.609, 20.831], [5.215, 9.599, 18.97], [2.488, 5.896, 24.067], [6.266, 9.395, 22.682], [2.487, 2.397, 24.076], [9.026, 4.148, 24.445], [4.854, 4.04, 20.788], [1.334, 0.646, 24.5], [7.79, 0.336, 19.914], [2.402, 0.63, 20.641], [4.838, 0.618, 20.919], [2.392, 4.659, 19.907], [9.025, 0.645, 24.446], [4.304, 9.935, 16.186], [10.198, 4.515, 20.869], [8.382, 5.709, 20.503], [6.583, 0.646, 24.496], [6.399, 5.805, 19.395], [3.776, 0.649, 24.444], [1.338, 4.15, 24.502], [10.403, 7.649, 22.969], [8.796, 2.102, 20.11], [1.104, 0.609, 19.148], [10.402, 4.145, 22.976], [10.254, 7.567, 20.908], [8.993, 5.899, 22.485], [9.03, 7.65, 24.438], [3.746, 5.894, 22.485], [2.487, 9.4, 24.066], [3.743, 2.401, 22.49], [5.15, 4.142, 22.976], [6.391, 1.811, 16.352], [6.267, 5.892, 22.686], [6.274, 3.9, 18.566], [2.489, 9.567, 18.624], [7.291, 4.439, 16.881], [9.465, 8.846, 16.706], [6.193, 6.739, 12.184], [10.237, 9.455, 18.763], [6.275, 0.502, 17.724], [2.419, 2.23, 18.557], [2.534, 7.324, 20.399], [9.683, 6.647, 16.392], [3.04, 9.542, 13.893], [7.211, 7.921, 13.647], [2.882, 8.206, 16.889], [4.748, 1.198, 14.17], [4.112, 5.14, 14.293], [9.598, 5.959, 18.884], [5.02, 7.707, 20.817], [9.168, 3.83, 14.879], [4.314, 7.184, 18.333], [0.713, 3.503, 13.8], [7.72, 2.39, 18.37], [8.154, 9.459, 12.3], [8.979, 2.354, 16.4], [7.532, 1.344, 14.156], [1.41, 6.174, 17.955], [7.653, 3.861, 20.292], [9.327, 0.448, 13.077], [10.294, 1.536, 14.946], [4.283, 4.554, 18.118]]}, "structure_after_r2SCAN": {"cell_angstrom": [10.5, 10.5, 30.0], "elements": "O O O O Si O Si O O O O O Si O O Si Si Si O Si Si O O O Si O Si O O Si O O O Si O O O O O Si Si O O Si O O O O O Si Si O O O O O O Si Si O Si O O O Si Si O O Si O O Si O Hf Hf O O O O O O O O O O O O Hf O O Hf Hf O O O Hf Hf O O Hf O Hf Hf O Hf Hf Hf Hf O O Hf O Hf O O O O O O O O O O Hf O O O O Hf Hf Hf Hf O O O O Hf O Hf O O Hf O O Pa O O Pa O O O O Pa Pa O Eu O O O O Eu O O Pa O O O Pa O O", "tags": "01001111001000010100011011110001001000001110110010001011111100011010110121211222221112211222122211121112112111222212111121112122211212222221211111111111111111111111111111", "positions_angstrom": [[7.958, 3.794, 7.858], [8.474, 0.137, 16.605], [5.118, 6.359, 5.558], [9.864, 5.05, 6.307], [2.868, 9.78, 9.751], [0.718, 2.939, 9.913], [3.497, 5.151, 10.557], [0.246, 3.889, 16.724], [9.252, 0.925, 8.009], [0.346, 1.408, 5.876], [3.663, 4.661, 12.084], [6.62, 9.999, 7.872], [1.799, 3.466, 8.82], [5.679, 4.941, 7.647], [5.818, 0.955, 5.699], [1.005, 6.44, 11.593], [1.825, 1.175, 6.554], [6.13, 6.766, 10.492], [1.164, 7.209, 6.765], [4.845, 2.131, 6.25], [5.746, 4.946, 6.014], [6.637, 3.317, 9.913], [5.724, 9.293, 13.631], [1.703, 10.051, 6.559], [0.845, 1.489, 10.606], [6.01, 8.392, 10.237], [10.346, 5.433, 17.011], [8.768, 9.071, 14.475], [5.318, 7.782, 7.888], [0.31, 5.913, 7.339], [3.46, 8.271, 6.213], [2.187, 6.14, 10.483], [8.858, 8.914, 9.038], [5.643, 9.071, 8.821], [2.902, 9.123, 11.227], [2.117, 8.838, 8.638], [7.311, 4.863, 5.549], [4.976, 3.59, 5.498], [1.847, 2.175, 7.842], [2.095, 8.552, 7.04], [9.15, 7.359, 9.613], [2.692, 3.895, 15.249], [7.517, 0.744, 9.945], [9.296, 1.217, 6.38], [0.608, 5.115, 12.388], [3.192, 3.895, 9.534], [4.357, 10.012, 9.139], [9.771, 6.56, 8.364], [7.718, 6.607, 10.024], [6.4, 3.652, 8.331], [5.002, 7.804, 6.288], [8.697, 2.614, 5.804], [10.245, 7.219, 10.83], [8.28, 0.032, 5.83], [6.286, 3.665, 14.04], [0.816, 1.8, 12.201], [4.859, 5.896, 9.975], [8.857, 0.049, 9.313], [4.557, 10.161, 14.313], [1.715, 7.42, 12.723], [6.719, 10.214, 6.235], [3.318, 1.574, 5.976], [5.481, 2.404, 7.76], [10.099, 0.413, 10.369], [6.245, 2.047, 13.606], [8.514, 4.124, 6.361], [2.141, 0.707, 10.024], [6.064, 8.851, 5.61], [7.256, 2.106, 10.844], [8.634, 2.232, 11.695], [1.253, 4.799, 8.071], [2.096, 8.989, 12.638], [6.261, 2.123, 22.218], [9.017, 9.057, 19.959], [7.725, 2.12, 23.61], [6.314, 6.46, 14.765], [7.731, 7.496, 19.916], [1.008, 5.623, 22.221], [1.008, 9.127, 22.217], [1.01, 2.126, 22.227], [8.983, 9.136, 22.02], [3.772, 7.377, 23.976], [5.2, 1.854, 18.491], [3.355, 6.834, 15.128], [6.115, 1.903, 11.989], [6.578, 3.868, 24.04], [3.735, 9.137, 22.021], [3.643, 9.115, 19.942], [8.53, 6.345, 13.421], [3.77, 3.875, 23.987], [5.148, 7.371, 22.511], [7.73, 5.62, 23.609], [7.428, 8.39, 17.288], [1.333, 7.376, 24.03], [8.986, 2.124, 22.028], [5.142, 0.373, 22.51], [7.776, 5.091, 14.779], [0.69, 9.76, 12.766], [10.159, 1.749, 18.267], [10.392, 0.376, 22.512], [0.981, 8.675, 15.935], [6.18, 7.524, 18.579], [3.782, 1.969, 19.894], [6.583, 7.371, 24.036], [4.07, 5.598, 19.634], [2.452, 3.825, 17.204], [7.73, 9.125, 23.606], [0.956, 5.852, 19.674], [10.235, 0.334, 20.404], [5.172, 9.294, 18.556], [2.48, 5.623, 23.606], [6.257, 9.122, 22.221], [2.479, 2.124, 23.615], [9.018, 3.875, 23.984], [4.821, 3.781, 20.36], [1.326, 0.373, 24.039], [7.779, 0.079, 19.56], [2.39, 0.374, 20.216], [4.815, 0.333, 20.487], [2.382, 4.463, 19.391], [9.017, 0.372, 23.985], [4.568, 9.837, 15.936], [10.214, 4.256, 20.419], [8.376, 5.458, 20.065], [6.575, 0.373, 24.036], [6.39, 5.541, 18.978], [3.768, 0.376, 23.983], [1.329, 3.877, 24.041], [10.395, 7.376, 22.508], [8.809, 1.869, 19.754], [1.087, 0.409, 18.746], [10.394, 3.872, 22.516], [10.242, 7.319, 20.456], [8.985, 5.626, 22.024], [9.022, 7.377, 23.977], [3.737, 5.621, 22.024], [2.479, 9.128, 23.605], [3.735, 2.128, 22.029], [5.142, 3.869, 22.515], [6.394, 1.786, 16.162], [6.259, 5.619, 22.224], [6.293, 3.626, 18.169], [2.465, 9.362, 18.2], [7.529, 4.232, 16.651], [9.441, 8.652, 16.338], [6.004, 6.56, 12.094], [10.215, 9.255, 18.331], [6.334, 0.286, 17.433], [2.415, 2.005, 18.17], [2.522, 7.085, 19.947], [9.467, 6.27, 15.951], [3.097, 9.556, 13.836], [7.273, 7.926, 13.207], [2.991, 8.11, 16.514], [4.858, 1.242, 14.059], [4.44, 5.171, 14.003], [9.603, 5.717, 18.456], [5.006, 7.436, 20.392], [9.229, 3.7, 14.538], [4.298, 6.917, 17.918], [0.88, 3.496, 13.703], [7.712, 2.108, 18.092], [8.283, 9.452, 12.0], [8.885, 2.207, 16.07], [7.67, 1.349, 14.078], [1.362, 6.0, 17.465], [7.651, 3.624, 19.923], [9.425, 0.445, 12.85], [10.308, 1.349, 14.808], [4.338, 4.285, 17.72]]}, "run_times": ["melt and quench of 2 cells with the learned potential PET-MAD, 64 runs (170 atoms): 2,748 to 5,863 s each on 4 vCPUs (AMD EPYC, Intel Xeon).", "r²SCAN relaxation in VASP, 128 runs (170 atoms): 1,240 to 6,112 s each on 16 vCPUs (AMD EPYC, Intel Xeon).", "HSE06 single point in VASP, 4 runs (170 atoms): 1,778 to 3,280 s each on 16 vCPUs (AMD EPYC)."]}